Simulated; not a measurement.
{"formula": "Li2S2O6·2H2O", "space_group": "Pnma", "property": "effective masses", "method": {"name": "r²SCAN+rVV10 without spin–orbit coupling or phonons, as the bare bands' conductivity masses, averaged over each edge's carriers at 300 K", "program": "The DFT code and BoltzTraP2 26.3.1", "known_error": "We have no test on bands as narrow as its holes', whose masses depend strongly on the functional, and whose real carriers often hop as small polarons, while in our tests the electrons' masses of 12 semiconductors were 8% off HSE06's."}, "notes": ["A carrier's mass is the harmonic mean over directions.", "The distance to the next band is the least at one k-point, among the states within 0.1 eV of the edge.", "Values are capped at 50 mₑ. A heavier mass is only rough, and the interpolation's noise can make it far too light.", "Coordinates of k are in the reciprocal axes of the conventional cell.", "The remaining notes are on the crystal's structure and ground state.", "The gap in r²SCAN+rVV10 is typically 20 to 30% too narrow, by our tests."], "caution": "Some of these results are doubtful; see the notes after them.", "structure": {"cell": {"a": 5.933, "b": 10.199, "c": 9.945}, "sites": [["Li", "8d", 0.0609, 0.0673, 0.1564], ["H", "8d", 0.2016, 0.1071, 0.7579], ["H", "8d", 0.1927, 0.5457, 0.3843], ["S", "4c", 0.2586, 0.25, 0.5389], ["S", "4c", 0.4719, 0.25, 0.096], ["O", "4c", 0.0523, 0.25, 0.2647], ["O", "4c", 0.1421, 0.25, 0.6694], ["O", "8d", 0.117, 0.6296, 0.0139], ["O", "8d", 0.1432, 0.629, 0.559], ["O", "8d", 0.2436, 0.0227, 0.7974]], "relaxed_in": "r²SCAN+rVV10", "starting_structure": "a calculated one from the Materials Project"}, "values": {"electron_mass_mₑ": 2.4, "electron_masses_by_direction_mₑ": {"along a": 1.6, "along b": 1.6, "along c": "over 50"}, "electron_density_of_states_mass_mₑ": 5.0, "effective_density_of_conduction_states_at_300_K_per_cm3": 2.8e+20, "conduction_bottom_at": "zone-boundary point k = (0.5, 0, 0)", "distance_to_the_next_conduction_band_eV": 0.0, "hole_mass_mₑ": 13, "hole_masses_by_direction_mₑ": {"along a": 7.1, "along c": 13, "along b": 50}, "hole_density_of_states_mass_mₑ": 21, "effective_density_of_valence_states_at_300_K_per_cm3": 2.5e+21, "valence_top_at": "near k = (0.37, 0.06, 0.28)", "distance_to_the_next_valence_band_eV": 0.0}, "ground_state": {"method": "r²SCAN+rVV10", "program": "dft", "energy_above_hull_meV_per_atom": 29, "magnetic_order": "none"}, "notes_on_the_results": {"notes": ["Electrons, whose edge lies at the zone-boundary point k = (0.5, 0, 0): 1.55 mₑ along a, 1.62 along b and 110 along c, with a harmonic mean of 2.36. Their density-of-states mass, with all bands and valleys, is 5.03 mₑ. Two bands meet at the edge, to within 5 meV.", "A check of the slopes at some points suggests that the interpolation makes the holes about 7% too light.", "The remaining notes are on the crystal's structure and ground state.", "The crystal's strongest bonds, judged by their lengths, formed chains before its relaxation, and now form a three-dimensional network."]}, "run_times": {"this_property": ["r²SCAN+rVV10 single point with band energies, 6 runs (64 atoms, 16 k-points): from 12 s (bands at 2 k-points) to 80 s (bands at 320 k-points) on 16 vCPUs (AMD EPYC), summing to 5.1 min.", "BoltzTraP2, band interpolation and Boltzmann transport (64 atoms, 16 bands, 384 irreducible k-points): 5 s on 4 vCPUs (AMD EPYC).", "Together these used 82 vCPU-minutes."]}}